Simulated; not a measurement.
{"formula": "Ce2SiO4Se", "space_group": "Pbcm", "property": "electric field gradients and quadrupole couplings", "method": {"name": "r²SCAN+U (U = 1 eV on Ce)", "program": "dft", "known_error": "In our tests on 74 crystals, none a known magnet or with a U, 83 quadrupole couplings lay typically 10% from the measured ones, but small ones can be far off, and in four salts with nearly degenerate d orbitals Fe's Mössbauer splittings were mostly 1.6 to 3 times too large."}, "notes": ["The gradients are for atoms at rest. Vzz is the tensor's principal value of largest size. A coupling is the size of eQVzz/h, for the isotope's tabulated quadrupole moment Q (Stone, IAEA, INDC(NDS)-0833, 2021). A site's number counts its element's sites in the structure's order.", "Spin–orbit coupling is left out, which can move the gradients at and beside Ce. In our tests it moved some heavy elements' by next to nothing, and Bi's in Bi₂Se₃ by over half.", "The remaining notes are on the crystal's structure and ground state.", "In our tests on UO₂, CeO₂ and CeF₃, the gap in r²SCAN+U was about 1 to 3 eV too narrow (against the measured gaps in Chen and Kaltsoyannis, J. Phys. Chem. C 126, 11426, 2022; Lukens et al., Chemical Science, 2023; and Itoh et al., Journal of Luminescence, 2009).", "r²SCAN+U can choose the wrong magnetic order, or give one to a crystal that really has none."], "caution": "The crystal's structure or ground state is in some doubt; see the notes after the results.", "structure": {"cell": {"a": 6.251, "b": 7.281, "c": 11.154}, "sites": [["Ce", "4c", 0.106, 0.25, 0], ["Ce", "4d", 0.3741, 0.5357, 0.25], ["Si", "4c", 0.611, 0.25, 0], ["O", "8e", 0.2329, 0.5775, 0.0325], ["O", "8e", 0.4515, 0.2324, 0.6162], ["Se", "4d", 0.0797, 0.8956, 0.25]], "relaxed_in": "r²SCAN+U (U = 1 eV on Ce)", "starting_structure": "a measured one from the Crystallography Open Database"}, "values": {"sites": {"Ce1": {"Vzz_1e21_V_per_m2": null}, "Ce2": {"Vzz_1e21_V_per_m2": null}, "Si": {"Vzz_1e21_V_per_m2": 2.12, "asymmetry": 0.13}, "O1": {"Vzz_1e21_V_per_m2": 4.25, "asymmetry": 0.04, "Vzz_axis": "towards a neighbouring Si", "isotope": "17O", "quadrupole_coupling_size_MHz": 2.63, "highest_NQR_line_MHz": 0.79}, "O2": {"Vzz_1e21_V_per_m2": 3.94, "asymmetry": 0.23, "Vzz_axis": "towards a neighbouring Si", "isotope": "17O", "quadrupole_coupling_size_MHz": 2.44, "highest_NQR_line_MHz": 0.724}, "Se": {"Vzz_1e21_V_per_m2": 2.34, "asymmetry": 0.72}}}, "ground_state": {"method": "r²SCAN+U", "program": "dft", "energy_above_hull_meV_per_atom": 0, "magnetic_order": "ferromagnetic", "kind_of_order_is_decided_in_this_method": false}, "notes_on_the_results": {"notes": ["In 10²¹ V/m², Vzz comes out as +18.0 (asymmetry 0.76) at Ce1 and +14.4 (asymmetry 0.20) at Ce2. That isn't given as a value, since the f shell may be partly filled, and this calculation can't be relied on for which of its orbitals are filled.", "By Löwdin's projections, O1's p orbital along the axis of Vzz holds 1.63 electrons, and the two across it 1.72 each on average; O2's p orbital along the axis of Vzz holds 1.63 electrons, and the two across it 1.71 each on average. These counts move charge from anions to cations, so they compare only between sites with like neighbours, and to about 0.03 electron. In our tests an imbalance of under 0.2 electron followed the gradient poorly.", "The gradients are those of the magnetic state, whose order, uneven filling of the orbitals or slight distortion can give a site a gradient or an asymmetry that the structure's symmetry forbids. Where it makes a site's atoms differ, the largest is given. Vzz runs from +3.81 to +3.94 at O2. An NQR line leaves out the hyperfine field of that order, which would split it.", "The remaining notes are on the crystal's structure and ground state.", "The magnetic order is undecided, since the lowest states are too close to rank with confidence.", "An order of the f orbitals shifts atoms by up to 0.06 Å, which is averaged out in the structure that is given.", "The electrons with a U may settle in several states, and this is the lowest that a search found in this cell."]}, "run_times": {"this_property": ["r²SCAN+U single point with electric field gradients (32 atoms, 72 k-points, spin-polarised): 5.0 min on 16 vCPUs (AMD EPYC).", "r²SCAN+U single point (32 atoms, 72 k-points, spin-polarised): 3.8 min on 16 vCPUs (AMD EPYC).", "Together these used 2.4 vCPU-hours."]}}